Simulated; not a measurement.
{"material": "amorphous Si₇₃Mg₂₇ oxynitride with 69% N", "nominal_atomic_percent": {"Mg": 11.81, "N": 38.82, "O": 17.44, "Si": 31.93}, "how_its_cells_were_made": "The learned potential PET-MAD-S 1.6 cooled 6 melts of about 101 atoms (starting temperature 3800 to 4300 K) at 84 to 95 K/ps, with its pressure corrected to DFT's, to 45% of their starting temperature, and then to 300 K in a few ps. VASP, in r²SCAN+rVV10 without spin, then relaxed each glass's atoms and volume at 0 K. Springs kept the hot anions from pairing. So fast a quench leaves more disorder than a real glass has, and the composition may really crystallise or unmix.", "cell": "Number 6 of 6. One cell's values scatter about the glass's.", "atoms_in_the_cell": {"Mg": 12, "N": 38, "O": 17, "Si": 31}, "structure": {"method": "A learned potential's quench, last relaxed in r²SCAN+rVV10 by our DFT code.", "cubic_cell_side_angstrom": 10.331, "positions_angstrom": {"Mg": [[4.96, 7.35, 7.69], [9.26, 7.46, 1.76], [6.69, 0.6, 9.43], [0.35, 2.8, 0.89], [1.08, 8.03, 3.87], [8.58, 4.64, 0.69], [2.29, 0.59, 9.49], [3.79, 0.71, 4.03], [0.38, 3.12, 6.03], [2.8, 8.75, 6.5], [10.23, 4.78, 4.04], [3.59, 1.36, 7.2]], "N": [[0.27, 6.55, 8.29], [2.38, 6.51, 1.09], [4.04, 3.42, 3.96], [4.09, 6.31, 6.0], [9.26, 9.46, 1.24], [9.37, 7.94, 6.6], [9.82, 3.83, 9.48], [5.7, 1.46, 7.25], [0.46, 0.6, 3.2], [6.79, 4.04, 0.2], [8.21, 7.9, 8.8], [0.16, 6.39, 2.93], [8.58, 1.27, 9.61], [3.01, 1.45, 2.12], [0.03, 9.62, 8.78], [7.54, 9.57, 6.39], [2.12, 9.03, 2.18], [6.08, 8.99, 9.83], [1.44, 7.23, 5.81], [8.9, 3.13, 4.65], [5.14, 4.05, 8.28], [7.91, 0.74, 3.21], [6.57, 3.09, 2.89], [0.16, 2.0, 7.68], [2.28, 4.92, 9.04], [3.59, 7.68, 9.21], [6.63, 6.93, 6.48], [6.33, 4.2, 5.61], [0.87, 0.88, 0.5], [4.68, 7.82, 1.62], [5.88, 5.89, 3.68], [9.53, 5.15, 6.05], [1.79, 4.66, 5.07], [0.05, 0.03, 5.88], [1.63, 3.97, 2.05], [7.88, 3.25, 7.45], [7.36, 6.92, 1.23], [2.11, 1.89, 5.14]], "O": [[3.35, 3.34, 6.77], [2.92, 6.93, 3.66], [5.68, 0.35, 4.79], [4.75, 9.34, 6.83], [9.07, 3.1, 1.98], [9.29, 8.91, 4.0], [6.32, 6.39, 9.1], [0.05, 5.76, 0.46], [5.64, 1.6, 0.59], [6.64, 8.53, 3.37], [4.4, 3.54, 1.48], [5.15, 0.1, 2.52], [3.82, 10.11, 0.16], [3.2, 2.23, 9.0], [2.43, 9.72, 4.77], [4.45, 5.4, 0.02], [2.17, 0.06, 7.56]], "Si": [[3.06, 7.65, 2.16], [8.21, 4.07, 5.93], [5.67, 4.11, 3.91], [0.52, 5.15, 9.26], [1.23, 0.53, 4.74], [7.69, 7.94, 7.13], [7.05, 7.6, 10.0], [9.14, 2.55, 8.58], [5.98, 0.0, 6.4], [0.08, 6.5, 6.54], [3.42, 3.73, 8.41], [3.1, 3.23, 2.39], [2.85, 3.4, 5.2], [9.72, 0.14, 10.25], [0.52, 0.4, 7.5], [8.19, 2.53, 3.23], [1.13, 5.62, 1.79], [2.62, 6.18, 5.16], [4.38, 0.8, 1.29], [4.54, 8.56, 10.33], [6.12, 7.2, 2.43], [5.96, 3.13, 1.27], [6.18, 3.12, 7.22], [9.08, 9.34, 5.6], [3.12, 6.21, 9.94], [9.3, 10.14, 2.78], [6.48, 10.14, 3.43], [1.6, 0.26, 1.92], [5.77, 4.94, 9.58], [9.83, 8.06, 8.4], [5.68, 6.07, 5.45]]}}, "density": {"method": "The volume that VASP's r²SCAN+rVV10 gave after the learned potential's quench.", "known_error": "It was 4% from the measured density (root mean square) in 45 oxide glasses and dense films.", "g_per_cm3": 2.96}, "thermal_conductivity": {"method": "Calculated by the harmonic theory of Allen and Feldman, in r²SCAN+rVV10 without spin, by our plane-wave PAW DFT code. That relaxed the cell's atoms again at its volume, to 0.003 eV/Å, and found its force constants by perturbation theory, at 500 eV and Γ. They were interpolated to 4×4×4 wavevectors, with the long-ranged forces of the Born charges. A mode's diffusivity sums its couplings to the others by the heat flux, and we gave that sum's delta function a Gaussian's standard deviation of 1.6 meV, which is four spacings of the lower half of the modes. The modes have Bose–Einstein statistics, and the structure is frozen at every temperature. Anharmonicity, the long free paths of sound waves, any electrons' heat and a film's interfaces are left out.", "known_error": "It usually reads low, and it failed its check on films. For about 55 bulk oxide glasses at room temperature, it gave a median 0.8 of the measured value, and 0.65 to 1.1 for eight in ten. About a quarter of those were measured as diffusivities, which we multiplied by our own heat capacities. For 19 oxide and nitride films the median was 0.8 too, but that range was 0.5 to 1.6, and it predicted the changes between one laboratory's films no better than assuming none. In–Zn and In–Ga–Zn oxides read 0.45 to 0.75, and no oxide of Hf or Zr could be checked. Other temperatures are nearly unchecked, and the cold values can be much lower still, as Si₃N₄'s was at 100 K.", "cautions": ["Some of these results are doubtful; see the notes after them."], "at_300_k_w_per_m_k": 1.36, "along_x_y_and_z_at_300_k_w_per_m_k": [1.39, 1.36, 1.34], "by_temperature_w_per_m_k": {"100 K": 0.519, "150 K": 0.834, "200 K": 1.07, "250 K": 1.24, "300 K": 1.36, "400 K": 1.53, "500 K": 1.62, "600 K": 1.69}, "notes_on_the_results": {"cautions": ["In this cell, halving or doubling the Gaussian changes the value at 100 K by 11%."]}}, "dielectric_response": {"method": "Perturbation theory in r²SCAN+rVV10 by our DFT code, on a shifted 2×2×2 mesh, with the ions' part from the harmonic modes at Γ. One soft mode can dominate that part in a cell.", "known_error": "These weren't themselves checked against measurements. In 356 oxide cells both constants were a median 2% above those of a method in VASP, whose static constant erred by about 25% against measured oxides. That one was 1.6 to 1.8 times too high for five of nine films with much La or Zr, and only 0.4 to 0.6 of the four highest measured constants, those of Nb₂O₅, SrTa₂O₆, LaLuO₃ and a bismuth borate.", "electronic_dielectric_constant": 3.64, "static_dielectric_constant": 9.08, "mean_born_charges_e": {"Mg": 2.08, "N": -2.38, "O": -2.03, "Si": 3.23}}, "run_times": ["r²SCAN+rVV10 relaxation, perturbation theory with a field and Allen–Feldman sums in our DFT code (98 atoms): 377 s on 16 vCPUs (AMD EPYC)."]}